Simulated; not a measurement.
{"formula": "BaPtZn", "space_group": "Pnma", "property": "electric field gradients and quadrupole couplings", "method": {"name": "r²SCAN", "program": "dft", "known_error": "These runs use's own PAW data, which differ from the ground state's."}, "notes": ["The gradients are for atoms at rest. Vzz is the tensor's principal value of largest size. A coupling is the size of eQVzz/h, for the isotope's tabulated quadrupole moment Q (Stone, IAEA, INDC(NDS)-0833, 2021).", "Spin–orbit coupling is left out, which can move the gradients at and beside Pt. In our tests it moved some heavy elements' by next to nothing, and Bi's in Bi₂Se₃ by over half.", "We haven't compared a gradient at Pt with measurement, so the known error doesn't cover it."], "caution": "Some of these results are doubtful; see the notes after them.", "structure": {"cell": {"a": 7.571, "b": 4.41, "c": 9.174}, "sites": [["Ba", "4c", 0.0237, 0.25, 0.1875], ["Pt", "4c", 0.2934, 0.25, 0.9162], ["Zn", "4c", 0.1309, 0.25, 0.5425]], "relaxed_in": "r²SCAN", "starting_structure": "a guess, made by putting other elements into a known structure and scaling its cell"}, "values": {"sites": {"Ba": {"Vzz_1e21_V_per_m2": 1.55, "asymmetry": 0.43, "isotope": "137Ba", "quadrupole_coupling_size_MHz": 8.87, "highest_NQR_line_MHz": 4.57}, "Pt": {"Vzz_1e21_V_per_m2": 15.7, "asymmetry": 0.29, "Vzz_axis": "at 82° to its shortest bond (to Zn)"}, "Zn": {"Vzz_1e21_V_per_m2": 5.29, "asymmetry": 0.43, "isotope": "67Zn", "quadrupole_coupling_size_MHz": 15.6, "highest_NQR_line_MHz": 4.53}}}, "ground_state": {"method": "r²SCAN", "program": "dft", "energy_above_hull_meV_per_atom": 51, "magnetic_order": "none"}, "notes_on_the_results": {"notes": ["By Löwdin's projections in the DFT code, Pt's d orbitals hold 9.31 electrons, and dxy + dx²−y² − (dxz + dyz)/2 − dz² is 0.00, with z along the axis of Vzz. These counts move charge from anions to cations, so they compare only between sites with like neighbours, and to about 0.03 electron. A positive imbalance makes Vzz more positive, but uneven p orbitals, which aren't counted, often outweigh it.", "The gradient at Pt is what is left of large parts that cancel.", "At Ba and Zn, a coarser mesh of k-points may change the gradient by up to a quarter, or by 0.04 × 10²¹ V/m² where it is small.", "The remaining notes are on the crystal's structure and ground state.", "The crystal's relaxation moved far from the starting structure.", "The crystal lies 51 meV per atom above another structure of this formula, one from OQMD in space group P6_3/mmc."]}, "run_times": {"this_property": ["r²SCAN single point with electric field gradients (12 atoms, 600 k-points): 50 s on 4 vCPUs (Intel Xeon).", "r²SCAN single point with electric field gradients on a coarser k-mesh as a check (12 atoms, 320 k-points): 98 s on 4 vCPUs (Intel Xeon).", "r²SCAN single point (12 atoms, 320 k-points): 20 s on 16 vCPUs (Intel Xeon).", "Together these used 15 vCPU-minutes."]}}